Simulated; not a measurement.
{"formula": "NiInIO6", "space_group": "P4_2nm", "property": "Bader charges", "method": {"name": "r²SCAN, with Bader's analysis of the density", "program": "our DFT code", "known_error": "In our tests on over 100 crystals, our DFT code's and VASP's mean charges of an element differed by 0.01 e in the median, and by about 0.3 e at most, in perchlorates, where our DFT code's match a calculation with all the electrons."}, "notes": ["A Bader charge is not an oxidation state: in a salt it's usually smaller, and in an alloy it also counts how the atoms share the space.", "Our own script averages the atoms' charges, and gives any maximum of the density on a bond between two like atoms of a non-metal or metalloid to those atoms.", "The values leave out spin–orbit coupling.", "The remaining notes are on the crystal's structure and ground state.", "r²SCAN can choose the wrong magnetic order, or give one to a crystal that really has none."], "caution": "The crystal's structure or ground state is in some doubt; see the notes after the results.", "values": {"mean_charges_e": {"Ni": 1.39, "In": 2.07, "I": 3.63, "O": -1.18}, "mean_basin_volumes_Å3": {"Ni": 8.9, "In": 11.2, "I": 8.6, "O": 12.5}}, "structure": {"cell": {"a": 4.716, "c": 9.305}, "sites": [["Ni", "2a", 0, 0, 0], ["In", "2a", 0, 0, 0.3293], ["I", "2a", 0, 0, 0.6655], ["O", "4c", 0.1821, 0.1821, 0.8217], ["O", "4c", 0.1924, 0.1924, 0.5162], ["O", "4c", 0.2162, 0.2162, 0.161]], "relaxed_in": "r²SCAN", "starting_structure": "a calculated one from the Alexandria database"}, "ground_state": {"method": "r²SCAN", "program": "our DFT code", "energy_above_hull_meV_per_atom": 2, "magnetic_order": "antiferromagnetic"}, "notes_on_the_results": {"notes": ["The remaining notes are on the crystal's structure and ground state.", "Without a U, the gap in r²SCAN of a compound with moments on an open d shell can be several times too narrow."]}, "run_times": {"this_property": ["Our DFT code, r²SCAN single point with Bader charges (36 atoms, 96 k-points, spin-polarised): 2.2 min on 16 vCPUs (AMD EPYC)."]}}